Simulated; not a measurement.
{"formula": "CoAuS2", "space_group": "P6_3/mmc", "property": "lattice thermal conductivity", "of": {"temperature_K": 300}, "method": {"name": "the phonons' Boltzmann equation with three-phonon, four-phonon and isotope scattering, and wave-like tunnelling between branches, on forces from r²SCAN", "program": "The DFT code, phono3py 4.13 and FourPhonon 1.3, with our own scripts for the force constants", "known_error": "In our test of r²SCAN near 300 K on 44 crystals that are bonded in three dimensions, it lay typically 13% above single crystals' measured values and 50% above polycrystals', and one in ten was off by a factor of 2."}, "notes": ["The conductivity is a mean over directions, for the perfect lattice as it is at 0 K, whether or not that survives to this temperature.", "The force constants were fitted to the forces in 78 randomly displaced supercells, with Born charges found by perturbation theory with r²SCAN.", "The strongest bonds set the cubic forces' share, which says little of a loosely held atom.", "The carriers' medians are weighted by the heat that each mode carries, and that of the free path needn't be the product of the other two. These medians follow whichever modes still carry the heat, so more scattering can raise them.", "Branches are counted from the lowest at each wavevector.", "The phonons' mesh has 1,445 wavevectors, and a listed mode's share of the heat is that of all its equivalent wavevectors together. The modes nearest Γ also stand for the longer waves that the mesh misses, so their shares, and those of the lowest frequencies, depend on the mesh.", "The grains' walls are taken to scatter every phonon. The values by axis within one grain include tunnelling.", "The crystal is taken as perfectly ordered, and any mixing of its elements on one kind of site, as in a solid solution, would usually lower the conductivity, and greatly if their masses differ widely.", "Wavevectors q are in the reciprocal axes of the conventional cell.", "The values leave out spin–orbit coupling.", "The remaining notes are on the crystal's structure and ground state.", "With spin–orbit coupling a gap in r²SCAN is usually too narrow, so it needn't be nearer the real one than the gap without."], "caution": "Some of these results are doubtful; see the notes after them.", "values": {"conductivity_W_per_m_K": 35, "conductivity_by_axis_W_per_m_K": {"a": 37, "b": 37, "c": 33}, "isotopically_pure_conductivity_W_per_m_K": 36, "conductivity_in_100_nm_grains_W_per_m_K": 17, "conductivity_by_axis_within_one_100_nm_grain_W_per_m_K": {"a": 19, "b": 19, "c": 11}, "frequency_below_which_heat_is_carried_in_100_nm_grains_cm-1": {"50%": 146, "90%": 252}, "percent_of_heat_by_the_lowest_three_branches_in_100_nm_grains": 7, "lattice_thermal_diffusivity_mm2_per_s": 17, "isochoric_heat_capacity_MJ_per_m3_K": 2.12, "heat_carriers": {"median_free_path_nm": 89, "median_speed_km_per_s": 3.2, "median_lifetime_ps": 24, "percent_of_heat_capacity_that_carries_half_the_heat": 2.6}, "frequency_below_which_heat_is_carried_cm-1": {"50%": 93, "90%": 228}, "percent_of_heat_by_frequency_cm-1": {"0 to 50": 30, "50 to 100": 22, "100 to 150": 18, "150 to 200": 14, "200 to 250": 10, "250 to 300": 3, "over 300": 3}, "percent_of_heat_by_branch": {"1": 14, "2": 9, "3": 6, "4": 1, "5": 13, "6": 5, "7 to 24": 51}, "modes_that_carry_the_most_heat": [{"branch": 1, "at": "q = (1/17, 0, 0)", "equivalent_wavevectors": 6, "frequency_cm-1": 13, "speed_km_per_s": 1.9, "lifetime_ps": 1600, "percent_of_heat": 4.3}, {"branch": 1, "at": "q = (1/17, 0, 1/5)", "equivalent_wavevectors": 12, "frequency_cm-1": 20, "speed_km_per_s": 2.4, "lifetime_ps": 510, "percent_of_heat": 3.3}, {"branch": 3, "at": "q = (1/17, 0, 1/5)", "equivalent_wavevectors": 12, "frequency_cm-1": 39, "speed_km_per_s": 5.3, "lifetime_ps": 83, "percent_of_heat": 2.6}, {"branch": 2, "at": "q = (1/17, 0, 0)", "equivalent_wavevectors": 6, "frequency_cm-1": 18, "speed_km_per_s": 2.4, "lifetime_ps": 620, "percent_of_heat": 2.6}, {"branch": 5, "at": "q = (1/17, 0, 2/5)", "equivalent_wavevectors": 12, "frequency_cm-1": 66, "speed_km_per_s": 5.7, "lifetime_ps": 71, "percent_of_heat": 2.0}, {"branch": 2, "at": "q = (1/17, 0, 1/5)", "equivalent_wavevectors": 12, "frequency_cm-1": 26, "speed_km_per_s": 2.7, "lifetime_ps": 240, "percent_of_heat": 2.0}, {"branch": 1, "at": "q = (1/17, 0, 2/5)", "equivalent_wavevectors": 12, "frequency_cm-1": 26, "speed_km_per_s": 2.4, "lifetime_ps": 380, "percent_of_heat": 1.9}, {"branch": 2, "at": "q = (0, 0, 1/5)", "equivalent_wavevectors": 2, "frequency_cm-1": 9, "speed_km_per_s": 1.9, "lifetime_ps": 2600, "percent_of_heat": 1.6}], "heat_capacity_weighted_anharmonic_linewidth_percent_of_frequency": 1.9, "that_linewidth_without_four_phonon_scattering_percent": 0.3, "cubic_forces_at_classical_thermal_displacements_percent_of_harmonic": 15, "four_phonon_percent_of_heat_carrying_phonons_scattering": 14, "tunnelling_percent_of_conductivity": 0}, "structure": {"cell": {"a": 3.356, "c": 13.816}, "sites": [["Co", "2a", 0, 0, 0], ["Au", "2c", "1/3", "2/3", 0.25], ["S", "4f", "1/3", "2/3", 0.0825]], "relaxed_in": "r²SCAN", "starting_structure": "a calculated one from the Alexandria database"}, "ground_state": {"method": "r²SCAN", "program": "dft", "energy_above_hull_meV_per_atom": 0, "magnetic_order": "none"}, "notes_on_the_results": {"notes": ["The conductivity would be 40% higher without four-phonon scattering, and 2% lower in the relaxation-time approximation. The rise without four-phonon scattering is more than those collisions' share suggests, partly since it rests on modes with little other scattering, which are sampled coarsely.", "Our own correction for the longest sound waves, which phono3py's mesh samples poorly, gives 8% of the conductivity.", "By the fitted force constants, the lowest optical mode at Γ is 45 cm⁻¹, moving the atoms mostly perpendicular to c, with 51% of its kinetic energy on Co and 49% on S; and the lowest mode of the waves that double the cell, at A, is 23 cm⁻¹, moving the atoms mostly perpendicular to c, with 52% of its kinetic energy on Au, 24% on S and 23% on Co. Under 40 cm⁻¹ the fit can be off by tens of cm⁻¹, and can hide a weak instability. A mode can be low because its atoms are heavy, so these shares needn't show which atom is held most loosely.", "A separate calculation of its harmonic spectrum, by frozen waves, found no imaginary mode at its own wavevectors.", "The remaining notes are on the crystal's structure and ground state.", "At its size, the gap in r²SCAN is typically 20 to 40% too narrow, by our tests, and can be under half the real one."]}, "run_times": {"this_property": ["Drawing of randomly displaced supercells: 1 s on 4 vCPUs (AMD EPYC).", "r²SCAN single point, 62 runs: from 9 s (40 atoms, 12 k-points) to 24 s (40 atoms, 24 k-points) on 16 vCPUs, summing to 14 min.", "r²SCAN single point, 20 runs: from 14 s (24 atoms, 18 k-points) to 27 s (32 atoms, 15 k-points) on 4 vCPUs, summing to 6.7 min.", "r²SCAN DFPT permittivity and Born charges with their ground state (8 atoms, 243 k-points, further k-points of its own for the field's response): 17 s on 16 vCPUs (AMD EPYC).", "phono3py and FourPhonon, phonon Boltzmann transport with three-phonon scattering and randomly sampled four-phonon processes, after a fit of force constants to given forces (8 atoms, 1,445 three-phonon q-points): 5.8 min on 16 vCPUs (AMD EPYC).", "Together these used 5.9 vCPU-hours."]}}